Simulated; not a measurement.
{"formula": "Rb2YGaCl6", "space_group": "R-3", "property": "orbital make-up of the electronic states", "method": {"name": "r²SCAN+rVV10, with Löwdin's projections of the states", "program": "our DFT code", "known_error": "In our tests on 61 crystals, our DFT code and VASP agreed within 0.05 eV on a centre and 1 point on a share nine times in ten, but another choice of orbitals often changes a share by 10 to 60% of itself, and typically moves a centre by 0.1 eV, or by 0.3 for an early metal's d and 0.7 for a metal's p."}, "notes": ["Our DFT code projects the states on free atoms' orbitals, made orthogonal by Löwdin's method, and our own script averages over energy, so counts and shares are approximate.", "A shell's centre is the mean energy of the middle 80% of its filled states, over all its element's atoms, and its marks are the means around their 10% and 90% points. Its count includes its share of the bonds, so a formally empty shell has one too.", "Energies are from the valence-band top, and states are counted down to −17 eV. A shell may have gaps between its marks, so its centre is a mean and needn't be a level. Weight in a distant band can pull a mark far out, and the centre too.", "The shares of the highest filled and the lowest empty state are means over any states that are degenerate with them. Those within 0.3 eV can differ, since a flatter band nearby can outweigh that state.", "The rest of the states lies in shells that aren't named, such as most elements' outer s, or in no orbital, as between the atoms. Most metals' empty p shells aren't projected on, so their neighbours' counts and shares take in part of that weight.", "The d shell of Y is wide enough to take in part of the neighbours' states, so its weight in the filled states can be too high.", "These states are calculated without spin–orbit coupling, which would split Rb 4p.", "The remaining notes are on the crystal's structure and ground state.", "The gap of a halide in r²SCAN+rVV10 is typically 25 to 35% too narrow, by our tests."], "values": {"filled_shells": {"Rb 4p": {"electrons_per_atom": 6.0, "centre_eV": -9.93, "lower_mark_eV": -10.0, "upper_mark_eV": -9.9}, "Y 4d": {"electrons_per_atom": 1.7, "centre_eV": null, "lower_mark_eV": null, "upper_mark_eV": -2.2}, "Ga 4s": {"electrons_per_atom": 1.9, "centre_eV": -2.44, "lower_mark_eV": -5.0, "upper_mark_eV": -0.1}, "Ga 4p": {"electrons_per_atom": 0.9, "centre_eV": null, "lower_mark_eV": null, "upper_mark_eV": -2.4}, "Cl 3p": {"electrons_per_atom": 5.5, "centre_eV": -2.46, "lower_mark_eV": -3.5, "upper_mark_eV": -1.7}}, "shares_within_0.3_eV_of_the_valence_band_top_percent": {"Ga 4s": 47, "Cl 3p": 45, "Y 4d": 3, "the rest": 4}, "shares_within_0.3_eV_of_the_conduction_band_bottom_percent": {"Y 4d": 43, "Ga 4p": 40, "Cl 3p": 5, "the rest": 13}, "shares_of_the_highest_filled_state_percent": {"Cl 3p": 49, "Ga 4s": 48, "the rest": 3}, "shares_of_the_lowest_empty_state_percent": {"Ga 4p": 39, "Y 4d": 38, "Cl 3p": 2, "the rest": 20}}, "structure": {"cell": {"a": 7.826, "c": 17.476}, "sites": [["Rb", "6c", 0, 0, 0.2506], ["Y", "3a", 0, 0, 0], ["Ga", "3b", 0, 0, 0.5], ["Cl", "18f", 0.029, 0.4311, 0.752]], "relaxed_in": "r²SCAN+rVV10", "starting_structure": "a calculated one from the Alexandria database"}, "ground_state": {"method": "r²SCAN+rVV10", "program": "our DFT code", "energy_above_hull_meV_per_atom": 82, "magnetic_order": "none"}, "notes_on_the_results": {"notes": ["Part of Y 4d lies far down, among the s bands, which pull its lower mark down to −14.7 eV, and can pull its centre too, which comes out at −4.55 eV, so neither is given as a value.", "Part of Ga 4p lies far down, among the s bands, which pull its lower mark down to −14.7 eV, and can pull its centre too, which comes out at −5.52 eV, so neither is given as a value.", "The highest energy at which Rb 4p holds most of the states is −9.84 eV, and the next band begins 4.70 eV above that."]}, "run_times": {"this_property": ["Our DFT code, r²SCAN+rVV10 single point with density of states (10 atoms, 4×4×4 k-mesh, 9×9×9 k-mesh for the density of states): 18 s on 16 vCPUs (Intel Xeon)."]}}